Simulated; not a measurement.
{"formula": "NbO2", "space_group": "I4_1/a", "property": "point defect", "of": {"defect": "O vacancy", "site": ["O", "16f", 0.1094, 0.3851, 0.4868]}, "method": {"name": "r²SCAN supercell at one k-point, searched from several starting structures in PBEsol, corrected for its size, and set against HSE06's band edges", "program": "VASP 6.6.1, with our DFT code for the band edges and the permittivity, and pydefect 0.10.1 for the correction", "known_error": "Seven anion vacancies' levels were 0.6 eV from measured ones on average; formation energies were 0.5 eV off for Schottky and Frenkel pairs, nearly all in halides, and a like calculation of neutral oxygen vacancies was 0.8 eV off."}, "notes": ["Charges from +2 to −2 were calculated, in a supercell of 72 atoms whose images lie 9.7 Å apart. There, at one mean-value k-point, away from Γ, VASP relaxed eleven defect structures with PBEsol, and then, with r²SCAN, the best at each charge that the defect held. A relaxation stops, often at its first step in the second functional, once it is predicted to gain under 4 meV more in the first or 8 meV in the second, and that gain is counted. One that runs out of steps may have up to 50 meV left. The size correction (after Kumagai and Oba) uses a static permittivity of 21 to 32 by axis. Of two sites it is on the one that is lowest at a charge of 0, by 0.11 eV in PBEsol. Its other charges were started only there, and on another site its levels may differ.", "O₂ is taken as no richer than at 1000 K and 1 bar, and all else is at 0 K.", "The remaining notes are on the crystal's structure and ground state.", "A crystal with this formula and space group has been made, but this one began from another, predicted structure, and needn't have the same arrangement of atoms."], "caution": "Some of these results are doubtful; see the notes after them.", "values": {"host_band_gap_eV": 1.28, "stable_charges": [0], "further_charges_may_be_stable": true, "transition_levels": [], "formation_energy_with_fermi_level_at_valence_band_top_eV": {"0": 2.17, "-2": 5.24}, "formation_energy_with_fermi_level_in_mid_gap_eV": null, "growth_for_these_energies": {"favours_the_defect": "most", "chemical_potentials_from_elements_at_0_K_eV": {"O": -3.82}, "in_equilibrium_with": ["solid Nb₂O₃ (structure by analogy)"]}, "opposite_growth": {"chemical_potentials_from_elements_at_0_K_eV": {"O": -3.52}, "in_equilibrium_with": ["solid Nb₁₂O₂₉ from the Materials Project"], "adds_to_formation_energy_eV": 0.3}}, "structure": {"origin_choice": 2, "cell": {"a": 9.688, "c": 5.991}, "sites": [["Nb", "16f", 0.0115, 0.0078, 0.2767], ["O", "16f", 0.1027, 0.4012, 0.0078], ["O", "16f", 0.1094, 0.3851, 0.4868]], "relaxed_in": "r²SCAN", "starting_structure": "a calculated one from the Open Quantum Materials Database"}, "ground_state": {"method": "r²SCAN", "program": "our DFT code", "energy_above_hull_meV_per_atom": 0, "magnetic_order": "none"}, "notes_on_the_results": {"notes": ["Aligned by the mean electrostatic potential, HSE06's valence-band top lies 0.45 eV below r²SCAN's, and its conduction-band bottom 0.33 eV above r²SCAN's, whose gap is 0.50 eV with the supercell's settings. Unless it is said below, a deep level stays put while those edges move, so its depth changes by that edge's shift.", "No negative state was found to be stable in the gap (though the crossing (0/−2) lies only 0.25 eV inside the conduction band).", "At a charge of 0, its 3 nearest Nb (at first 2.01 to 2.08 Å away) move about 0.1 Å inwards. At a charge of +2, its 3 nearest Nb (at first 2.01 to 2.08 Å away) move about 0.15 Å inwards.", "These further numbers aren't settled. A state at a charge of +1 isn't counted, since a carrier might trap itself more deeply. If it is counted, then by r²SCAN's own states, at +2, +1, 0 and −2, the metastable (+2/+1) lies 0.55 eV below the conduction-band bottom.", "At a charge of +2, but for the move of the valence-band top to HSE06's, holes are bound hardly more deeply than in the perfect crystal, if at all, and may lie on the host. So that charge isn't counted. Whether a charge more positive than 0 is stable isn't known, since that turns on an energy that this method can't give.", "These numbers aren't settled, and are only for information. With the Fermi level at the valence-band top, the formation energy came out at 0.72 eV at a charge of +2. Counted from the valence-band top, the runs put the level (+2/0) at 0.72 eV. In mid-gap the formation energy came out at 2.00 eV.", "At a charge of −2, where it isn't stable, the last carriers may be the band's own, which only so small a cell holds near the defect.", "The remaining notes are on the crystal's structure and ground state.", "At its size, the gap in r²SCAN is typically 20 to 40% too narrow, by our tests, and can be under half the real one."]}, "run_times": {"this_property": ["Our DFT code, r²SCAN single point (24 atoms, 32 k-points): 9 s on 4 vCPUs (AMD EPYC).", "Our DFT code, HSE06 single point with band energies (24 atoms, 81 k-points, bands at 2 k-points): 2.3 min on 16 vCPUs (AMD EPYC).", "Our DFT code, r²SCAN single point with band energies (24 atoms, 81 k-points, bands at 4 k-points): 13 s on 4 vCPUs (AMD EPYC).", "Our DFT code, r²SCAN DFPT Γ-point phonons, permittivity and Born charges with their ground state (24 atoms, 160 k-points, further k-points of its own for the field's response): 1.9 min on 16 vCPUs (AMD EPYC).", "pydefect, finite-size charge corrections, 11 runs: 2 to 3 s each on 4 vCPUs (AMD EPYC), summing to 29 s.", "Its runs, timed or not, include those on the perfect crystal, and any on an element, but not those behind its hull of competing phases."]}}